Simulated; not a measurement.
{"formula": "Sr2CoGa3", "space_group": "P6_3/mmc", "property": "orbital make-up of the electronic states", "method": {"name": "r²SCAN, with Löwdin's projections of the states", "program": "our DFT code", "known_error": "In our tests on 61 crystals, our DFT code and VASP agreed within 0.05 eV on a centre and 1 point on a share nine times in ten, but another choice of orbitals often changes a share by 10 to 60% of itself, and typically moves a centre by 0.1 eV, or by 0.3 for an early metal's d and 0.7 for a metal's p."}, "notes": ["Our DFT code projects the states on free atoms' orbitals, made orthogonal by Löwdin's method, and our own script averages over energy, so counts and shares are approximate.", "A shell's centre is the mean energy of the middle 80% of its filled states, over all its element's atoms, and its marks are the means around their 10% and 90% points. Its count includes its share of the bonds, so a formally empty shell has one too.", "Energies are from the Fermi level, and states are counted down to −12 eV, or −17 for Ga 4s and Ga 4p. A shell may have gaps between its marks, so its centre is a mean and needn't be a level. Weight in a distant band can pull a mark far out, and the centre too.", "Densities of states are of both spins, and are converged to about 5%, except beside narrow peaks and in dips. Those at the Fermi level are averaged over about 0.1 eV, so beside a steep edge they take in its tail.", "The rest of the states lies in shells that aren't named, such as most elements' outer s, or in no orbital, as between the atoms. Most metals' empty p shells aren't projected on, so their neighbours' counts and shares take in part of that weight.", "The empty d shell of Sr is projected on for the shares, and not for the counts.", "The d shell of Sr is wide enough to take in part of the neighbours' states, so its weight at the Fermi level can be too high.", "The remaining notes are on the crystal's structure and ground state.", "r²SCAN puts the magnetic metals Cr, Fe and Co too low in energy beside many of their compounds, so one that has been made can seem unstable, most of all where that element is among its competing phases.", "r²SCAN can give a metal moments that are too large, or that the real one lacks, and can choose the wrong order."], "values": {"filled_shells": {"Co 3d": {"electrons_per_atom": 7.7, "centre_eV": -2.21, "lower_mark_eV": -3.4, "upper_mark_eV": -0.8}, "Ga 4s": {"electrons_per_atom": 1.3, "centre_eV": -5.99, "lower_mark_eV": -8.9, "upper_mark_eV": -2.4}, "Ga 4p": {"electrons_per_atom": 2.6, "centre_eV": -2.29, "lower_mark_eV": -6.3, "upper_mark_eV": -0.5}}, "states_at_the_fermi_level_per_eV_per_atom": 0.47, "mean_states_per_eV_per_atom_in_ranges_from_the_fermi_level": {"−1.5 to 0 eV": 0.69, "−0.3 to 0 eV": 0.47, "0 to 0.3 eV": 0.45, "0 to 1.5 eV": 0.5}, "shares_at_the_fermi_level_percent": {"Ga 4p": 36, "Co 3d": 31, "Sr 4d": 22, "Ga 4s": 6, "the rest": 5}, "states_at_the_fermi_level_per_eV_per_atom_of_its_element": {"Sr 4d": 0.31, "Co 3d": 0.86, "Ga 4s": 0.058, "Ga 4p": 0.33}}, "structure": {"cell": {"a": 5.957, "c": 8.499}, "sites": [["Sr", "4f", "1/3", "2/3", 0.05], ["Co", "2a", 0, 0, 0], ["Ga", "6h", 0.8521, 0.7042, 0.25]], "relaxed_in": "r²SCAN", "starting_structure": "a calculated one from the Alexandria database"}, "ground_state": {"method": "r²SCAN", "program": "our DFT code", "energy_above_hull_meV_per_atom": 176, "magnetic_order": "antiferromagnetic"}, "notes_on_the_results": {"notes": ["Within 1.5 eV of the Fermi level the density of states, per eV and atom and averaged over about 0.1 eV, is highest (1.19) at the lower end of that range. Within 1.5 eV of the Fermi level it is lowest (0.40) at +0.30 eV."]}, "run_times": {"this_property": ["Our DFT code, r²SCAN single point with density of states, 2 runs (24 atoms, 120 k-points, 616-point k-mesh for the density of states, spin-polarised): 4.1 to 6.8 min each on 16 vCPUs.", "Of these, the runs added for the analysis of the shells (methods run: r²SCAN) used 1.8 vCPU-hours.", "Of these, the runs added for the analysis of the Fermi level (methods run: r²SCAN) used 65 vCPU-minutes.", "A calculation may also rest on runs that weren't added for it."]}}